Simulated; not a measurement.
{"property": "hyperfine couplings of a paramagnetic defect, as ESR and ENDOR would see them", "host": "wurtzite GaN", "formula": "GaN", "defect": "B on a site of Ga next to a vacancy of Ga", "symbol": "B_Ga–v_Ga", "charge": -1, "spin_S": "1", "method": "Every coupling is calculated by DFT, and not measured, in the plane-wave PAW program VASP 6.6.1 (a patched build), with the tensors as in Szász, Hornos, Marsman and Gali (Phys. Rev. B 88, 075202). Each is under its method's name: the screened hybrid HSE06; DD-PBE0, an unscreened hybrid with a share of 1/ε∞ = 0.184 of exact exchange (with ε∞ from r²SCAN in our DFT code); the meta-GGA r²SCAN; or the GGA PBEsol. With less exact exchange a trapped carrier tends to spread further. The cell has 156 sites, on r²SCAN's lattice from our DFT code, with the Γ point alone, a cutoff of 405 eV and the PAW files B, Ga_d_GW and N. The starting structure and the spin came from an earlier search over sites, shapes and spins, in r²SCAN and HSE06 in our DFT code. HSE06 relaxed it at that spin, aiming at forces under 0.05 eV/Å. Each method was then made self-consistent at that one structure and spin, from HSE06's orbitals. To show the one k-point's error, which is probably smaller in the hybrids, PBEsol was also run on a 2×2×2 Monkhorst–Pack mesh. The contact term includes VASP's perturbative term for the core's polarisation at B and N, which VASP finds with a GGA's potential in every method. It leaves out the frozen core's polarisation at Ga. No zero-field splitting is given, since this method can't give one for spins on heavier atoms or on separate anions. The calculation is scalar-relativistic, with no spin–orbit coupling, and so has no g shift and no orbital term. It has no vibrations either. Nuclear spins, moments and abundances are from EasySpin's table, after Stone (IAEA INDC(NDS)-0658 and 0650).", "lab_check": "For nuclei other than transition-metal guests' own, the method passed its check against 73 measured couplings of 45 centres: HSE06's median error in a coupling's size was 7%, with 65 within 30%. DD-PBE0's was 7%, r²SCAN's 10% and PBEsol's 19%. HSE06's median error in 16 measured quadrupole couplings' sizes was 8%, and 58 of 71 centres had the point group of their source's model. Signs weren't checked, and many of the measured values were read from abstracts or from others' tables. Another 8 measured centres have no finished calculation.", "known_error": "In tests in HSE06 on a few centres, the largest coupling of the atom with the most spin changed by up to 7% in a cell twice as large (5 centres, in SiC, AlN, Si₃N₄ and HfO₂), by up to 3% with a higher cutoff and finer grids (9 centres), and by under 1% when relaxed further (10). In the first two of those tests, weaker couplings changed by up to 11% and 6%. All of those were at the Γ point. For five more centres in smaller cells of InGaZnO₄, In₂O₃ and ZnO, three of them at a mean-value point, the higher cutoff and finer grids changed none by over 4%. In narrower gaps the spin reaches further, and the errors are larger: for Se⁺ in Si, in PBEsol, 512 sites on a mesh changed the nearest Si's coupling by about 20%, and a weaker one by over a factor of two. Each PAW file was tested on a few small radicals or free ions, against all-electron X2C in PySCF in the same functional, with the coupling's operator by our own code. Each isotope below has VASP's error in a for the worst test with s-like spin, and for the worst with pure p or d spin, whose a comes from polarisation alone, where there was such a test. Those errors are percentages of the all-electron HSE06 value, and a positive one lies on the side away from zero. With p or d spin, much of r²SCAN's and PBEsol's difference from HSE06 in a is this error in the core's treatment, so b and the atoms' spins compare the functionals more fairly. The field gradients weren't tested in that way. Quadrupole couplings of B, Zn, Ga, Ge and In may be somewhat off. Searching 61 defects again, with three times the random moves, found a lower state at 7 of their 183 stable charges (4%).", "definitions": "Couplings are for H = S·A·I, with the state's whole spin S, and include the sign of the isotope's magnetic moment. The isotropic part a is the contact term. The axial part b is half of the dipolar principal value of largest size, so an axial tensor has a + 2b along its axis and a − b across it. At g = 2, 28.0 MHz splits a line by 1 mT. Vzz is the electric field gradient's principal value of largest size, and η is |Vxx − Vyy|/|Vzz|. In the methods other than HSE06, b and Vzz are from the principal values whose axes lie nearest to HSE06's. An atom's spin is the net spin, in electrons, of all the space that is nearer to it than to any other atom, so a vacancy's is shared among its neighbours. The parts by angular momentum are those within its PAW sphere, which misses much of a diffuse orbital and can take in some of a neighbour's. Places are in Å from the defect's middle. They and the axes are in the Cartesian frame of the primitive cell below. A small v is a vacancy.", "structure_in_HSE06": {"in_words": "One B lies on a 4-fold site of Ga, with 4 N at 1.60 to 1.66 Å. A 4-fold site of Ga is empty, 3.27 Å from the B.", "atoms_as_element_x_y_z_spin": ["B -0.82 -1.42 0.01 -0.01", "N -1.01 0.04 -0.62 0.85", "N -2.17 -2.17 -0.56 0.07", "N 0.56 -2.14 -0.56 0.00", "N -0.79 -1.37 1.66 0.00", "N 0.83 1.40 2.05 0.06", "N 0.82 3.38 -0.70 0.04", "N 2.60 0.39 -0.73 0.84"]}, "spin_on_all_atoms_by_element": {"HSE06": {"B": -0.01, "Ga": -0.02, "N": 2.03}, "DD-PBE0": {"B": -0.01, "Ga": -0.01, "N": 2.02}, "r²SCAN": {"B": -0.01, "Ga": -0.03, "N": 2.04}, "PBEsol": {"B": -0.01, "Ga": 0.02, "N": 1.99}, "PBEsol on the mesh": {"B": -0.01, "Ga": 0.02, "N": 1.99}}, "isotopes": {"¹¹B": {"I": "3/2", "γ/2π_MHz/T": 13.663, "Q_barn": 0.04059, "natural_abundance_percent": 80.1, "tests_on_radicals": {"with s-like spin": {"all_electron_a_in_HSE06_MHz": 375, "VASP's_error_percent": {"HSE06": 1, "r²SCAN": 2, "PBEsol": 4}}, "with pure p spin": {"all_electron_a_in_HSE06_MHz": -22.0, "VASP's_error_percent": {"HSE06": 99, "r²SCAN": -81, "PBEsol": 5}}, "VASP's_error_in_b_in_HSE06_percent": 2}}, "¹⁴N": {"I": "1", "γ/2π_MHz/T": 3.078, "Q_barn": 0.02044, "natural_abundance_percent": 99.632, "tests_on_radicals": {"with s-like spin": {"all_electron_a_in_HSE06_MHz": 127, "VASP's_error_percent": {"HSE06": 2, "r²SCAN": 13, "PBEsol": 5}}, "with pure p spin": {"all_electron_a_in_HSE06_MHz": 26.2, "VASP's_error_percent": {"HSE06": 6, "r²SCAN": 67, "PBEsol": 22}}, "VASP's_error_in_b_in_HSE06_percent": 3}}, "⁶⁹Ga": {"I": "3/2", "γ/2π_MHz/T": 10.248, "Q_barn": 0.171, "natural_abundance_percent": 60.108, "tests_on_radicals": {"with s-like spin": {"all_electron_a_in_HSE06_MHz": 1783, "VASP's_error_percent": {"HSE06": -1, "r²SCAN": -3, "PBEsol": 0}}, "with pure p spin": {"all_electron_a_in_HSE06_MHz": -310, "VASP's_error_percent": {"HSE06": 22, "r²SCAN": 31, "PBEsol": 5}}, "VASP's_error_in_b_in_HSE06_percent": -2}}}, "about_the_shells": "No symmetry was imposed on the runs. The approximate point group has those of the crystal's operations that keep the nearby atoms within 0.07 Å (0.2 Å in a flexible network, if its bonds match), and the main spins and their couplings within 15%, in HSE06 or on a mesh if one was run. Spins and tensors are averaged over it, since the supercell and its k-point often have less symmetry than the defect. Where they split like nuclei by more than that, the group found is too low. A shell is the nuclei of one element that lie about as far from the defect's middle and whose principal values match within about 5% of the largest, by symmetry or by chance. Its values are their mean, and its place, neighbours and axis are those of one of them. Only the defect's own atoms, those with the most spin and the most strongly coupled are given, and none that lies nearly as close to the defect's image in the next cell. The values are for one frozen structure, whose spin can be gathered on fewer atoms than ESR finds. A real centre that hops or tunnels between like distortions shows their average, and one on another of the host's sites may differ.", "approximate_point_group": "C1", "shells": [{"nucleus": "¹¹B", "count": 1, "role": "the defect's own", "place_Å": "-0.82 -1.42 0.01", "from_the_nearest_atom_with_the_most_spin_Å": 1.6, "neighbours": "4 N at 1.60 to 1.66 Å", "spin_on_each_atom": {"HSE06": -0.012, "DD-PBE0": -0.011, "r²SCAN": -0.015, "PBEsol": -0.005, "PBEsol on the mesh": -0.005}, "spin_in_its_sphere_in_HSE06": {"s": -0.005, "p": -0.015}, "isotropic_a_MHz": {"HSE06": -11.5, "DD-PBE0": -10.9, "r²SCAN": -13.0, "PBEsol": -8.23, "PBEsol on the mesh": -8.18}, "core's_part_of_a_in_HSE06_MHz": 1.12, "axial_b_MHz": {"HSE06": 1.41, "DD-PBE0": 1.38, "r²SCAN": 1.29, "PBEsol": 1.12, "PBEsol on the mesh": 1.12}, "principal_values_in_HSE06_MHz": [-13.3, -12.5, -8.7], "axis_of_b_in_HSE06": "-0.11 0.91 -0.41", "quadrupole_coupling_eQVzz/h_MHz": {"HSE06": -0.23, "DD-PBE0": -0.24, "r²SCAN": -0.27, "PBEsol": -0.31, "PBEsol on the mesh": -0.31}, "η_in_HSE06": 0.31}, {"nucleus": "¹⁴N", "count": 1, "role": "the one with the most spin in HSE06", "place_Å": "-1.01 0.04 -0.62", "neighbours": "1 B at 1.60 Å and 2 Ga at 1.99 to 2.00 Å", "spin_on_each_atom": {"HSE06": 0.848, "DD-PBE0": 0.823, "r²SCAN": 0.809, "PBEsol": 0.678, "PBEsol on the mesh": 0.682}, "spin_in_its_sphere_in_HSE06": {"s": 0.024, "p": 0.55}, "isotropic_a_MHz": {"HSE06": 18.4, "DD-PBE0": 16.7, "r²SCAN": 30.4, "PBEsol": 11.7, "PBEsol on the mesh": 11.7}, "core's_part_of_a_in_HSE06_MHz": -20.2, "axial_b_MHz": {"HSE06": 19.7, "DD-PBE0": 19.3, "r²SCAN": 19.1, "PBEsol": 15.7, "PBEsol on the mesh": 15.8}, "principal_values_in_HSE06_MHz": [57.8, -1.67, -1.04], "axis_of_b_in_HSE06": "0.82 0.45 0.35", "quadrupole_coupling_eQVzz/h_MHz": {"HSE06": 3.74, "DD-PBE0": 3.57, "r²SCAN": 3.38, "PBEsol": 2.32, "PBEsol on the mesh": 2.35}, "η_in_HSE06": 0.33}, {"nucleus": "¹⁴N", "count": 1, "place_Å": "2.60 0.39 -0.73", "from_the_nearest_atom_with_the_most_spin_Å": 3.63, "neighbours": "3 Ga at 1.92 to 1.93 Å", "spin_on_each_atom": {"HSE06": 0.84, "DD-PBE0": 0.804, "r²SCAN": 0.772, "PBEsol": 0.623, "PBEsol on the mesh": 0.625}, "spin_in_its_sphere_in_HSE06": {"s": 0.024, "p": 0.537}, "isotropic_a_MHz": {"HSE06": 18.6, "DD-PBE0": 17.0, "r²SCAN": 29.5, "PBEsol": 11.8, "PBEsol on the mesh": 12.0}, "core's_part_of_a_in_HSE06_MHz": -19.5, "axial_b_MHz": {"HSE06": 19.1, "DD-PBE0": 18.5, "r²SCAN": 17.9, "PBEsol": 14.1, "PBEsol on the mesh": 14.2}, "principal_values_in_HSE06_MHz": [56.9, -0.59, -0.43], "axis_of_b_in_HSE06": "0.80 -0.52 -0.31", "quadrupole_coupling_eQVzz/h_MHz": {"HSE06": 4.07, "DD-PBE0": 3.8, "r²SCAN": 3.48, "PBEsol": 2.19, "PBEsol on the mesh": 2.2}, "η_in_HSE06": 0.02}, {"nucleus": "⁶⁹Ga", "count": 1, "place_Å": "2.28 -1.34 0.03", "from_the_nearest_atom_with_the_most_spin_Å": 3.62, "neighbours": "4 N at 1.92 to 1.99 Å", "spin_on_each_atom": {"HSE06": -0.006, "DD-PBE0": -0.005, "r²SCAN": -0.007, "PBEsol": -0.002, "PBEsol on the mesh": -0.002}, "spin_in_its_sphere_in_HSE06": {"s": -0.006, "p": -0.011, "d": 0.009}, "isotropic_a_MHz": {"HSE06": -54.0, "DD-PBE0": -51.3, "r²SCAN": -53.7, "PBEsol": -41.9, "PBEsol on the mesh": -40.7}, "axial_b_MHz": {"HSE06": 0.58, "DD-PBE0": 0.51, "r²SCAN": 0.49, "PBEsol": 0.52, "PBEsol on the mesh": 0.53}, "principal_values_in_HSE06_MHz": [-54.8, -54.4, -52.9], "axis_of_b_in_HSE06": "0.86 0.30 -0.42", "quadrupole_coupling_eQVzz/h_MHz": {"HSE06": 16.6, "DD-PBE0": 16.6, "r²SCAN": 16.4, "PBEsol": 16.6, "PBEsol on the mesh": 16.5}, "η_in_HSE06": 0.74}, {"nucleus": "⁶⁹Ga", "count": 1, "place_Å": "2.39 0.51 -2.64", "from_the_nearest_atom_with_the_most_spin_Å": 3.98, "neighbours": "4 N at 1.92 to 1.95 Å", "spin_on_each_atom": {"HSE06": -0.002, "DD-PBE0": -0.002, "r²SCAN": -0.004, "PBEsol": 0.001, "PBEsol on the mesh": 0.001}, "spin_in_its_sphere_in_HSE06": {"s": -0.005, "p": -0.011, "d": 0.01}, "isotropic_a_MHz": {"HSE06": -48.3, "DD-PBE0": -45.9, "r²SCAN": -48.9, "PBEsol": -37.8, "PBEsol on the mesh": -37.5}, "axial_b_MHz": {"HSE06": 1.62, "DD-PBE0": 1.59, "r²SCAN": 1.5, "PBEsol": 1.48, "PBEsol on the mesh": 1.49}, "principal_values_in_HSE06_MHz": [-50.7, -49.2, -45.1], "axis_of_b_in_HSE06": "0.73 -0.41 0.55", "quadrupole_coupling_eQVzz/h_MHz": {"HSE06": -9.82, "DD-PBE0": -9.75, "r²SCAN": -9.56, "PBEsol": -9.83, "PBEsol on the mesh": -9.81}, "η_in_HSE06": 0.92}, {"nucleus": "⁶⁹Ga", "count": 1, "place_Å": "-2.35 1.36 0.02", "from_the_nearest_atom_with_the_most_spin_Å": 1.99, "neighbours": "4 N at 1.93 to 1.99 Å", "spin_on_each_atom": {"HSE06": -0.007, "DD-PBE0": -0.006, "r²SCAN": -0.009, "PBEsol": -0.004, "PBEsol on the mesh": -0.004}, "spin_in_its_sphere_in_HSE06": {"s": -0.006, "p": -0.012, "d": 0.007}, "isotropic_a_MHz": {"HSE06": -48.9, "DD-PBE0": -46.7, "r²SCAN": -49.9, "PBEsol": -41.3, "PBEsol on the mesh": -41.2}, "axial_b_MHz": {"HSE06": -0.87, "DD-PBE0": -0.74, "r²SCAN": -1.06, "PBEsol": -0.58, "PBEsol on the mesh": -0.58}, "principal_values_in_HSE06_MHz": [-50.7, -48.6, -47.5], "axis_of_b_in_HSE06": "0.79 -0.49 -0.36", "quadrupole_coupling_eQVzz/h_MHz": {"HSE06": 18.0, "DD-PBE0": 17.7, "r²SCAN": 16.9, "PBEsol": 15.7, "PBEsol on the mesh": 15.6}, "η_in_HSE06": 0.08}, {"nucleus": "⁶⁹Ga", "count": 1, "place_Å": "-0.76 0.44 -2.57", "from_the_nearest_atom_with_the_most_spin_Å": 2.0, "neighbours": "4 N at 1.93 to 2.00 Å", "spin_on_each_atom": {"HSE06": -0.005, "DD-PBE0": -0.004, "r²SCAN": -0.006, "PBEsol": -0.002, "PBEsol on the mesh": -0.002}, "spin_in_its_sphere_in_HSE06": {"s": -0.005, "p": -0.011, "d": 0.008}, "isotropic_a_MHz": {"HSE06": -47.6, "DD-PBE0": -45.4, "r²SCAN": -49.5, "PBEsol": -40.4, "PBEsol on the mesh": -40.4}, "axial_b_MHz": {"HSE06": 1.5, "DD-PBE0": 1.47, "r²SCAN": 1.49, "PBEsol": 1.45, "PBEsol on the mesh": 1.43}, "principal_values_in_HSE06_MHz": [-50.5, -47.7, -44.6], "quadrupole_coupling_eQVzz/h_MHz": {"HSE06": 16.2, "DD-PBE0": 15.8, "r²SCAN": 15.0, "PBEsol": 13.3, "PBEsol on the mesh": 13.4}, "η_in_HSE06": 0.72}, {"nucleus": "⁶⁹Ga", "count": 1, "place_Å": "4.02 1.46 0.02", "from_the_nearest_atom_with_the_most_spin_Å": 5.26, "neighbours": "4 N at 1.92 to 1.96 Å", "spin_on_each_atom": {"HSE06": -0.005, "DD-PBE0": -0.005, "r²SCAN": -0.007, "PBEsol": -0.002, "PBEsol on the mesh": -0.002}, "spin_in_its_sphere_in_HSE06": {"s": -0.006, "p": -0.011, "d": 0.009}, "isotropic_a_MHz": {"HSE06": -49.5, "DD-PBE0": -46.9, "r²SCAN": -49.2, "PBEsol": -38.2, "PBEsol on the mesh": -37.9}, "axial_b_MHz": {"HSE06": 0.46, "DD-PBE0": 0.41, "r²SCAN": 0.53, "PBEsol": 0.66, "PBEsol on the mesh": 0.59}, "principal_values_in_HSE06_MHz": [-50.1, -49.9, -48.6], "axis_of_b_in_HSE06": "-0.50 0.74 0.45", "quadrupole_coupling_eQVzz/h_MHz": {"HSE06": 12.4, "DD-PBE0": 12.2, "r²SCAN": 11.8, "PBEsol": 11.5, "PBEsol on the mesh": 11.4}, "η_in_HSE06": 0.2}], "agreement_between_methods": {"about": "Each is against HSE06. The overlap is 1 − Σ|s − s′|/Σ(|s| + |s′|) over all atoms, and is 1 where their spins are the same. The counts and the mean are over the shells above that have a principal value of 5 MHz or more in HSE06, and the mean is of the changes' sizes, in the principal value whose axis lies nearest to that of HSE06's largest.", "DD-PBE0": {"overlap_of_the_atoms'_spins": 0.97, "shells_with_the_same_sign_of_a": "8 of 8", "same_strongest_shell": true, "mean_change_in_the_largest_principal_value_percent": 5}, "r²SCAN": {"overlap_of_the_atoms'_spins": 0.94, "shells_with_the_same_sign_of_a": "8 of 8", "same_strongest_shell": true, "mean_change_in_the_largest_principal_value_percent": 7}, "PBEsol": {"overlap_of_the_atoms'_spins": 0.81, "shells_with_the_same_sign_of_a": "8 of 8", "same_strongest_shell": false, "mean_change_in_the_largest_principal_value_percent": 22}}, "host_crystal": {"space_group": "P6_3mc", "primitive_cell_Å": ["3.1839 0.0000 0.0000", "-1.5920 2.7574 0.0000", "0.0000 0.0000 5.1846"], "supercell_matrix": [[3, -1, 1], [-2, -3, 2], [1, -2, -2]], "nearest_image_Å": 12.6}, "run_times": ["a rough start in PBEsol or PBEsol+U, an HSE06 relaxation, and the couplings in HSE06 and then in the three other methods, and in PBEsol on a mesh, in VASP (155 atoms): 7,526 s on 32 vCPUs (AMD EPYC)."]}